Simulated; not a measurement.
{"film": "amorphous WO₃", "guest": "Bi", "method": "Plane-wave PAW DFT in our DFT code, at Γ, in fixed periodic cells with one added atom of the guest. Many starts were proposed by a learned potential, and r²SCAN found every structure here, with a cutoff of 330 eV, coarse grids and a held total spin. Energies are single points at those structures, with a free spin and the program's search for lower electronic states, in r²SCAN, r²SCAN+rVV10 and PBEsol at 570 eV, and in HSE06 and DD-PBE0 at 510 eV. (The cutoffs are smooth, and the program's warnings quote their upper ends, 10% higher.) Another method may prefer another site, spin or path than r²SCAN's. DD-PBE0 is PBE0 with 1/ε∞ of exact exchange, here 0.29. A full shell with a wide gap was tested for a magnetic state only in r²SCAN. There is no spin–orbit coupling, and no thermal or zero-point term. A cell's highest filled and lowest empty Kohn–Sham levels are given where they lie at the guest, shifted for its images, which can put them outside the gap.", "cells": "The film is modelled by 6 periodic cells, with no surface, which were chosen from 7 for a low energy and a wide gap. First the learned potential PET-MAD-S 1.6 quenched them from the melt at a median rate of about 70 K/ps, with springs to keep hot anions from pairing. r²SCAN, in an earlier build of our DFT code, then aged each by keeping whichever of over 100 local disturbances lowered it, and r²SCAN+rVV10 relaxed it to zero stress. The cells that are wide enough to use are open ones, with large voids and many terminal O. This record uses 2 of them.", "check_against_measurements": "We found no measured energy of solution or charge level to check these against. Ten ions' bonds in silica, two silicate glasses and As₂Se₃ were a mean of 3.7% from those in X-ray absorption, and mostly too long, which missed our mark of 3%. The measured ions have compensating charges nearby, which these lack, and six are in a glass of another composition.", "known_errors": "Cells scatter by a median 0.14 eV, and in 10 trials another seed's first search moved the stablest energy by a mean of 0.15 eV (each about 6% of a typical one), and at worst by 0.65 eV. In cells four times as large, 9 energies at charge +1 moved by a mean of 0.02 eV (about 1%), 16 at +2 by 0.10 eV (2%), and 10 at higher charges by 0.25 eV (5%), and at worst by 0.53 eV. About a tenth of charged sites have a potential that is centred away from the guest, and can be further off. VASP's r²SCAN, at the same structures, differed from 21 energies of solution by a mean of 0.04 eV (1.5%). A search twice as hard found a site over 0.1 eV lower for 16 of 81 charges, and ended that much higher for 3. Real films have rarer and deeper sites, and other defects, than a few small cells do, and their density may differ.", "film_alone": {"atoms_in_a_cell": {"O": 81, "W": 27}, "density_g_per_cm3": 5.0, "gap_at_Γ_eV": {"r²SCAN": 2.71, "r²SCAN+rVV10": 2.71, "PBEsol": 2.35, "HSE06": 3.7, "DD-PBE0": 4.81}}, "definitions": "An energy of solution is that of moving one atom from its own crystal (rhombohedral Bi, relaxed in each semilocal method on a dense mesh), or from the vacuum, to the lowest site found in a cell. Any electrons go to or from the middle of that method's gap. A real contact sets another Fermi level, and each eV higher adds the charge × 1 eV, so a negative energy needn't mean that the metal dissolves. A charge is the whole cell's, and needn't be the guest's oxidation state. Its images are corrected by Kumagai and Oba's scheme. Charges from −1 to +5 were tried. A learned potential relaxed over 100 starts in a cell, in its voids and its bonds, and at each charge r²SCAN relaxed the lowest few and some others. In cell 1 r²SCAN also started from low sites found there for In, Ni and Pt. In cell 2 r²SCAN also started from low sites found there for Ru, Au and Mn. The guest replaces no atom, so a slow reaction with the film could end lower. A charge has values only if r²SCAN leaves no loose electron, hole or spin in the film in at least half of the cells, though the film's own bonds may take up or give a pair of electrons. A level under 0 or over the gap lies in a band. Two of the film's atoms count as bonded up to 0.33 Å over their covalent radii's sum, unless both are Si, Ge, B or P and they share two or more N, O or C neighbours. A bond is listed as broken or made only if their distance also changes by over 0.5 Å, and a metal's contacts with metals, Si or Ge aren't listed.", "stablest_charge_at_mid-gap": {"r²SCAN": "+3", "r²SCAN+rVV10": "+3", "PBEsol": "+3", "HSE06": "+3", "DD-PBE0": "+3"}, "its_mean_energy_of_solution_eV": {"from_its_crystal": {"r²SCAN": -4.18, "r²SCAN+rVV10": -3.97, "PBEsol": -3.78}, "from_the_free_atom": {"r²SCAN": -6.46, "r²SCAN+rVV10": -6.51, "PBEsol": -6.68, "HSE06": -7.41, "DD-PBE0": -7.59}}, "references'_moments_μB": {"the_free_atom": 3.0}, "methods_agree_on": {"the_sign_from_its_crystal": true, "the_sign_from_the_free_atom": true}, "by_charge": {"+3": {"mean_from_its_crystal_eV": {"r²SCAN": -4.18, "r²SCAN+rVV10": -3.97, "PBEsol": -3.78}, "mean_from_the_free_atom_eV": {"r²SCAN": -6.46, "r²SCAN+rVV10": -6.51, "PBEsol": -6.68, "HSE06": -7.41, "DD-PBE0": -7.59}, "r²SCAN_lowest_sites": {"cell 1": {"from_its_crystal_eV": -4.34, "charge_correction_in_that_eV": 0.73, "film's_bonds_changed": {"broken": {"W–O": 13}, "made": {"W–O": 10}}, "neighbours_Å": "O 2.12, O 2.12, O 2.16, O 2.46", "guest's_Bader_charge_e": 2.11, "cell's_moment_μB": 0, "atoms_within_3.6_Å_of_the_guest_xyz": "O 1.24 -1.71 -0.20; O 1.74 1.15 0.40; O -0.34 -0.71 2.01; O -1.64 -1.11 -1.46; W 1.64 3.00 0.28; O 0.50 3.26 -0.95; O 0.48 2.98 1.77"}, "cell 2": {"from_its_crystal_eV": -4.03, "charge_correction_in_that_eV": 0.42, "film's_bonds_changed": {"broken": {"W–O": 6}, "made": {"W–O": 4}}, "neighbours_Å": "O 2.11, O 2.16, O 2.21, O 2.37", "guest's_Bader_charge_e": 2.13, "cell's_moment_μB": 0, "atoms_within_3.6_Å_of_the_guest_xyz": "O 1.96 -0.39 0.66; O 0.27 2.02 0.70; O 0.99 0.65 -1.87; O -0.34 -1.91 1.37"}}}}, "charges_with_no_value": {"−1": "In r²SCAN an electron lies in the film, away from the guest, in most or all of the cells.", "0": "In r²SCAN an electron lies in the film, away from the guest, in most or all of the cells.", "+1": "In r²SCAN an electron lies in the film, away from the guest, in most or all of the cells.", "+2": "In r²SCAN an electron lies in the film, away from the guest, in most or all of the cells.", "+4": "In r²SCAN much of the spin lies in the film, away from the guest, in most or all of the cells.", "+5": "In r²SCAN a hole lies in the film, or in a new bond between its anions, in most or all of the cells."}, "doubts": ["Some of these results are doubtful; see the notes after them."], "notes_on_the_results": {"doubts": ["At charge +3 in cell 2, the film ends 0.34 eV lower in r²SCAN once the guest is taken out again, and that gain isn't counted.", "At charge +3, the cells' sites rank quite differently in r²SCAN+rVV10, HSE06 and DD-PBE0 than in r²SCAN, so the mean there is probably too high, and its levels unsure."]}, "run_times": ["the guest's starting places, by geometry alone, 2 runs: 7 to 11 s each on 4 vCPUs (AMD EPYC 9755).", "relaxations with a learned potential, and not DFT, 28 runs (109 atoms): 4 to 21 s each on one shared H100.", "relaxations at each charge, in r²SCAN at the searches' cutoff, in our DFT code, 2 runs (109 atoms): 121 to 149 s each on one H100.", "relaxations at each charge, in r²SCAN at the searches' cutoff, in our DFT code, 3 runs (109 atoms): 3 to 767 s each on 4 vCPUs (AMD EPYC 9755, AMD EPYC 9845).", "relaxations of the film with the guest taken out, in r²SCAN at the searches' cutoff, in our DFT code, 4 runs (108 atoms): 150 to 648 s each on 4 vCPUs (AMD EPYC 9755).", "single points in r²SCAN, with the search for lower states, in our DFT code, 4 runs (108 atoms): 118 to 294 s each on 8 vCPUs (AMD EPYC 9755).", "single points in r²SCAN, then r²SCAN+rVV10, then PBEsol, with the search for lower states, in our DFT code, 4 runs (108 to 109 atoms): 149 to 405 s each on 8 vCPUs (AMD EPYC, AMD EPYC 9755).", "single points in HSE06, then DD-PBE0, with the search for lower states, in our DFT code, 2 runs (108 atoms): 16 to 29 s each on one H200.", "single points in HSE06, then DD-PBE0, with the search for lower states, in our DFT code, 2 runs (109 atoms): 29 to 30 s each on one H100.", "the free atom in r²SCAN, in our DFT code (1 atoms): 50 s on 8 vCPUs (AMD EPYC).", "the free atom in r²SCAN+rVV10, in our DFT code (1 atoms): 84 s on 8 vCPUs (AMD EPYC).", "the free atom in PBEsol, in our DFT code (1 atoms): 26 s on 8 vCPUs (AMD EPYC).", "the free atom in HSE06, in our DFT code (1 atoms): 40 s on 8 vCPUs (AMD EPYC).", "the free atom in DD-PBE0, in our DFT code (1 atoms): 31 s on 8 vCPUs (AMD EPYC 9755).", "the guest's own crystal, relaxed in r²SCAN, in our DFT code (2 atoms): 26 s on 8 vCPUs (AMD EPYC).", "the guest's own crystal, relaxed in r²SCAN+rVV10, in our DFT code (2 atoms): 35 s on 8 vCPUs (AMD EPYC).", "the guest's own crystal, relaxed in PBEsol, in our DFT code (2 atoms): 16 s on 8 vCPUs (AMD EPYC)."]}